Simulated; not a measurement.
{"formula": "C8H9CuF8N4Sb", "space_group": "P4/nmm", "property": "electric field gradients and quadrupole couplings", "method": {"name": "r²SCAN+rVV10", "program": "dft", "known_error": "In our tests on 74 crystals, none a known magnet or with a U, 83 quadrupole couplings lay typically 10% from the measured ones, but small ones can be far off, and in four salts with nearly degenerate d orbitals Fe's Mössbauer splittings were mostly 1.6 to 3 times too large."}, "notes": ["The gradients are for atoms at rest. Vzz is the tensor's principal value of largest size. A coupling is the size of eQVzz/h, for the isotope's tabulated quadrupole moment Q (Stone, IAEA, INDC(NDS)-0833, 2021). A site's number counts its element's sites in the structure's order.", "Spin–orbit coupling is left out, which can move the gradients at and beside Sb. In our tests it moved some heavy elements' by next to nothing, and Bi's in Bi₂Se₃ by over half.", "The gradients are those of the magnetic state, whose order, uneven filling of the orbitals or slight distortion can give a site a gradient or an asymmetry that the structure's symmetry forbids. Where it makes a site's atoms differ, the largest is given. An NQR line leaves out the hyperfine field of that order, which would split it.", "Our tests had no ²H, and no ¹⁴N in a molecule. Where water or a CH₃, NH₃ or NH₄ group turns, a measured coupling is an average, and can be far smaller.", "The remaining notes are on the crystal's structure and ground state.", "Without a U, the gap in r²SCAN+rVV10 of a compound with moments on an open d shell can be several times too narrow.", "r²SCAN+rVV10 can choose the wrong magnetic order, or give one to a crystal that really has none."], "caution": "Some of these results are doubtful; see the notes after them.", "structure": {"origin_choice": 2, "cell": {"a": 9.603, "c": 6.79}, "sites": [["Cu", "2a", 0.75, 0.25, 0], ["Sb", "2c", 0.25, 0.25, 0.4369], ["C", "16k", 0.0326, 0.5694, 0.1649], ["N", "8g", 0.1013, 0.8987, 0], ["H", "2b", 0.75, 0.25, 0.5], ["H", "16k", 0.0607, 0.6248, 0.2976], ["F", "2c", 0.25, 0.25, 0.1586], ["F", "2c", 0.25, 0.25, 0.7157], ["F", "4f", 0.75, 0.25, 0.3333], ["F", "8i", 0.25, 0.0523, 0.4391]], "relaxed_in": "r²SCAN+rVV10", "starting_structure": "a measured one from the Crystallography Open Database"}, "values": {"sites": {"Cu": {"Vzz_1e21_V_per_m2": -13.7, "asymmetry": 0.0, "Vzz_axis": "along c", "isotope": "63Cu", "quadrupole_coupling_size_MHz": 72.9, "highest_NQR_line_MHz": 36.4}, "Sb": {"Vzz_1e21_V_per_m2": -2.13, "asymmetry": 0.0, "isotope": "121Sb", "quadrupole_coupling_size_MHz": 27.9, "highest_NQR_line_MHz": 8.38}, "C": {"Vzz_1e21_V_per_m2": 3.24, "asymmetry": 0.95}, "N": {"Vzz_1e21_V_per_m2": -6.65, "asymmetry": 0.45, "isotope": "14N", "quadrupole_coupling_size_MHz": 3.29, "highest_NQR_line_MHz": 2.84}, "H1": {"Vzz_1e21_V_per_m2": 0.95, "asymmetry": 0.0, "isotope": "2H", "quadrupole_coupling_size_MHz": 0.066, "highest_NQR_line_MHz": 0.049}, "H2": {"Vzz_1e21_V_per_m2": 2.74, "asymmetry": 0.07, "isotope": "2H", "quadrupole_coupling_size_MHz": 0.189, "highest_NQR_line_MHz": 0.145}, "F1": {"Vzz_1e21_V_per_m2": 15.3, "asymmetry": 0.0}, "F2": {"Vzz_1e21_V_per_m2": 15.0, "asymmetry": 0.0}, "F3": {"Vzz_1e21_V_per_m2": 12.7, "asymmetry": 0.12}, "F4": {"Vzz_1e21_V_per_m2": 14.7, "asymmetry": 0.02}}}, "ground_state": {"method": "r²SCAN+rVV10", "program": "dft", "energy_above_hull_meV_per_atom": 200, "magnetic_order": "antiferromagnetic"}, "notes_on_the_results": {"notes": ["By Löwdin's projections, Cu's d orbitals hold 9.33 electrons, and dxy + dx²−y² − (dxz + dyz)/2 − dz² is −0.60, with z along the axis of Vzz. These counts move charge from anions to cations, so they compare only between sites with like neighbours, and to about 0.03 electron. A positive imbalance makes Vzz more positive, but uneven p orbitals, which aren't counted, often outweigh it.", "Where the asymmetry is near 1, Vzz's sign and axis say little."]}, "run_times": {"this_property": ["r²SCAN+rVV10 single point with electric field gradients (62 atoms, 72 k-points, spin-polarised): 98 s on 16 vCPUs (AMD EPYC).", "r²SCAN+rVV10 single point (62 atoms, 72 k-points, spin-polarised): 1.8 min on 16 vCPUs (AMD EPYC).", "Together these used 55 vCPU-minutes."]}}